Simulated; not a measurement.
{"formula": "LaVON2", "space_group": "P1", "property": "relaxed structure and formation energy", "method": {"name": "r²SCAN", "program": "dft", "known_error": "On compounds other than oxides and halides in our tests, it missed measured formation enthalpies by 0.06 eV per atom and volumes by 1.6% on average. Its competing phases and elements may have used any of our builds. Put on one zero, their energies agreed within 0.13 meV per atom in nine of ten, but about one magnetic run in fifty ended in another state."}, "notes": ["The hull is built from a list of measured and predicted phases of these elements, in the same method. Most of those were relaxed by a learned potential and then loosely by DFT, which in a few left the potential's cell as it was.", "In our tests the cohesive energies of 22 transition metals missed by 0.4 eV per atom on average, and a compound carries its elements' errors in proportion.", "A label such as La1 counts that element's sites, in the structure's order.", "The formation energy is relative to double hcp La, bcc V, O₂ molecules and N₂ molecules.", "Our list of phases has no other structure of this formula, so none was compared.", "The gap in r²SCAN is typically 20 to 30% too narrow, by our tests."], "values": {"formation_energy_eV_per_atom": -2.006, "energy_above_hull_meV_per_atom": 20, "cohesive_energy_eV_per_atom": 6.21, "band_gap_eV": 1.12, "gap_is_direct": false, "least_direct_gap_eV": 1.21, "density_g_per_cm3": 6.44, "volume_Å3_per_atom": 12.06, "magnetic_order": "none", "dimensions_of_bonding": 3, "is_polar": true, "nearest_neighbours_Å": {"V–N": 1.69, "V–O": 1.86, "La–O": 2.41}, "neighbours": {"La1": "5 O at 2.45 to 3.00 Å and 7 N at 2.57 to 3.04 Å [LaO₅N₇ cuboctahedron]", "La2": "1 O at 2.44 Å and 9 N at 2.48 to 2.94 Å [2 more O at 3.19 to 3.23 Å]", "La3": "2 O at 2.41 and 2.46 Å, 9 N at 2.59 to 3.23 Å and 1 V at 3.24 Å", "La4": "4 O (2 at 2.44, 1 at 2.66 and 1 at 2.88 Å) and 7 N at 2.68 to 3.04 Å [1 more O at 3.18 Å]", "V1": "4 N (3 at 1.76 to 1.97 and 1 at 2.40 Å) and 2 O at 1.92 and 2.07 Å [VN₄O₂ octahedron, uneven bonds, angles 78 to 102°]", "V2": "3 N (1 at 1.73, 1 at 1.76 and 1 at 2.06 Å) and 3 O (1 at 1.86, 1 at 2.22 and 1 at 2.26 Å) [VN₃O₃ octahedron, uneven bonds, angles 79 to 102°]", "V3": "4 N at 1.69 to 2.21 Å and 2 O at 1.92 and 2.37 Å [VN₄O₂ octahedron, uneven bonds, angles 79 to 103°]", "V4": "5 N (2 at 1.70 to 1.77, 2 at 2.00 to 2.05 and 1 at 2.37 Å, the nearest two 102° apart) and 1 O at 2.21 Å [VN₅O octahedron, uneven bonds, angles 75 to 102°]", "O1": "2 V at 2.07 and 2.22 Å and 4 La at 2.41 to 2.97 Å", "O2": "2 V at 1.92 and 2.26 Å and 3 La (1 at 2.44, 1 at 2.46 and 1 at 3.00 Å)", "O3": "2 V at 1.92 and 2.21 Å and 2 La at 2.44 and 2.45 Å", "O4": "2 V at 1.86 and 2.37 Å and 3 La (1 at 2.44, 1 at 2.64 and 1 at 2.90 Å)", "N1, N3, N5 and N7": "2 V (1 at 1.73 to 1.78 and 1 at 2.01 to 2.21 Å) (164 to 175° apart) and 4 La at 2.59 to 3.00 Å", "N2": "2 V at 1.69 and 2.37 Å and 4 La at 2.59 to 3.04 Å", "N4": "2 V at 1.70 and 2.40 Å and 4 La (2 at 2.48 to 2.62 and 2 at 2.95 to 3.04 Å)", "N6": "2 V at 1.81 and 2.00 Å (154° apart) and 4 La (2 at 2.57 to 2.60 and 2 at 2.94 to 3.23 Å)", "N8": "2 V at 1.77 and 1.97 Å (175° apart) and 4 La (1 at 2.73, 2 at 2.80 and 1 at 2.86 Å)"}, "shortest_distances_of_other_pairs_Å": {"V–V": 3.72, "La–La": 3.79}, "lowest_mixture_of_other_formulas": [{"formula": "La2O3", "space_group": "P-3m1", "share_of_atoms": 0.333, "formation_energy_eV_per_atom": -3.683, "structure_is_from": "the Materials Project"}, {"formula": "VN", "space_group": "P-6m2", "share_of_atoms": 0.311, "formation_energy_eV_per_atom": -1.355, "structure_is_from": "the Materials Project"}, {"formula": "La3V2N6", "space_group": "I4/mmm", "share_of_atoms": 0.244, "formation_energy_eV_per_atom": -1.533, "structure_is_from": "the Materials Project"}, {"formula": "N2", "space_group": "Pa-3", "share_of_atoms": 0.111, "formation_energy_eV_per_atom": -0.016, "structure_is_from": "the Materials Project"}], "energy_above_that_mixture_meV_per_atom": 20}, "structure": {"cell": {"a": 5.512, "b": 5.473, "c": 9.608, "alpha": 74.09, "beta": 74.76, "gamma": 61.19}, "sites": [["La", "1a", 0, 0, 0], ["La", "1a", 0.2312, 0.2567, 0.2571], ["La", "1a", 0.4592, 0.5146, 0.5199], ["La", "1a", 0.7191, 0.7668, 0.7552], ["V", "1a", 0.0645, 0.1682, 0.6288], ["V", "1a", 0.3819, 0.3614, 0.8989], ["V", "1a", 0.6089, 0.6053, 0.147], ["V", "1a", 0.8407, 0.9005, 0.3903], ["O", "1a", 0.2598, 0.7498, 0.7289], ["O", "1a", 0.3005, 0.2148, 0.7249], ["O", "1a", 0.8347, 0.7189, 0.2123], ["O", "1a", 0.9948, 0.5006, 0.954], ["N", "1a", -0.0156, 0.4924, 0.5011], ["N", "1a", 0.306, 0.7283, 0.2637], ["N", "1a", 0.4571, 0.5292, 0.0028], ["N", "1a", 0.4993, 0.9915, 0.4647], ["N", "1a", 0.4844, 1.0218, 0.0003], ["N", "1a", 0.7856, 0.2355, 0.2286], ["N", "1a", 0.7611, 0.2556, 0.7613], ["N", "1a", 0.9554, 0.0111, 0.5071]], "relaxed_in": "r²SCAN", "before_relaxation": {"source": "a calculated one from the Open Quantum Materials Database", "space_group": "P1", "cell": {"a": 5.504, "b": 5.509, "c": 9.503, "alpha": 73.48, "beta": 73.64, "gamma": 60.99}, "sites": [["La", "1a", 0, 0, 0], ["La", "1a", 0.2424, 0.2459, 0.2556], ["La", "1a", 0.487, 0.4984, 0.5127], ["La", "1a", 0.7553, 0.7429, 0.7542], ["V", "1a", 0.0959, 0.1501, 0.6199], ["V", "1a", 0.3967, 0.3606, 0.8887], ["V", "1a", 0.5941, 0.6376, 0.1361], ["V", "1a", 0.8422, 0.9076, 0.381], ["O", "1a", 0.2351, 0.6957, 0.7373], ["O", "1a", 0.313, 0.1507, 0.7491], ["O", "1a", 0.8293, 0.6734, 0.2403], ["O", "1a", 0.9978, 0.4592, 0.9745], ["N", "1a", 0.0239, 0.4853, 0.5141], ["N", "1a", 0.2857, 0.7368, 0.2645], ["N", "1a", 0.4535, 0.5288, 0.0009], ["N", "1a", 0.4981, 0.9609, 0.4842], ["N", "1a", 0.5141, 0.996, 0.0143], ["N", "1a", 0.7524, 0.2143, 0.2328], ["N", "1a", 0.7614, 0.2495, 0.7633], ["N", "1a", 0.955, 0.031, 0.5012]]}}, "notes_on_the_results": {"notes": ["DFT reaches this structure both by itself and after a learned potential has taken the relaxation's first steps. No distortion of lower symmetry was looked for, except any that an order of spins or orbitals brings, so the crystal may be unstable against one.", "Through its 1 to 5 O and 7 to 9 N, each La shares faces with 6 La and 4 to 8 V, edges with 0 to 4 V, and corners with 9 to 11 La. Through its 1 to 3 O and 3 to 5 N, each V shares faces with 5 to 7 La, edges with 1 to 3 La, and corners with 6 V (V–N/O–V 142 to 175°).", "No moments survive from a start with parallel spins.", "The band gap is indirect, from the zone-boundary point k = (0.5, 0.5, 0) to Γ. The least direct gap lies at Γ. Here k is in the reciprocal axes of the conventional cell."]}, "run_times": {"relaxation_and_ground_state": ["The learned potential PET-OMat, first guess at the structure, which DFT may not use (20 atoms): 14 s on 4 vCPUs (AMD EPYC).", "r²SCAN single point, 3 runs (20 atoms): from 11 s (32 k-points, spin-polarised) to 22 s (168 k-points) on 16 vCPUs (AMD EPYC), summing to 46 s.", "r²SCAN relaxation, 2 runs (20 atoms): 16 s (32 k-points, 10 steps) and 19 s (40 k-points, 8 steps) on 16 vCPUs (AMD EPYC).", "r²SCAN single point with band energies (20 atoms, 40 k-points, bands at 133 k-points): 22 s on 16 vCPUs (AMD EPYC).", "r²SCAN single point with band energies (20 atoms, 40 k-points, bands at 14 k-points): 32 s on 4 vCPUs (AMD EPYC).", "Together these used 31 vCPU-minutes."]}}